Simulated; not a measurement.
{"formula": "LaCuOS", "space_group": "P4/nmm", "property": "point defect", "of": {"defect": "interstitial H"}, "method": {"name": "HSE06 supercell at one k-point, with the atoms held where r²SCAN left them after a search in PBEsol, and corrected for its size", "program": "VASP 6.6.1, with our DFT code for the band gap and the permittivities, and pydefect 0.10.1 for the correction", "known_error": "Hydrogen's levels were 0.09 eV from measured ones on average in eight semiconductors."}, "notes": ["Charges from +1 to −1 were calculated, in a supercell of 64 atoms whose images lie 11.3 Å apart. There, at one mean-value k-point, away from Γ, VASP relaxed twelve defect structures with PBEsol, and then, with r²SCAN, the best at each charge that the defect held. A relaxation stops, often at its first step in the second functional, once it is predicted to gain under 4 meV more in the first or 8 meV in the second, and that gain is counted. One that runs out of steps may have up to 50 meV left. The size correction (after Kumagai and Oba) uses a static permittivity of 17 to 23 by axis.", "Only its likeliest places were calculated, so a lower one may have been missed. Only the nearest neighbours are listed, so longer bonds may be left out.", "The remaining notes are on the crystal's structure and ground state.", "r²SCAN puts Cu's and Ag's filled d levels too high, so such a compound's gap is typically 0.6 to 1.1 eV too narrow, and can close."], "caution": "Some of these results are doubtful; see the notes after them.", "structure": {"origin_choice": 2, "cell": {"a": 3.98, "c": 8.536}, "sites": [["La", "2c", 0.25, 0.25, 0.3515], ["Cu", "2a", 0.75, 0.25, 0], ["O", "2b", 0.75, 0.25, 0.5], ["S", "2c", 0.25, 0.25, 0.8419]], "relaxed_in": "r²SCAN", "starting_structure": "a measured one from the Crystallography Open Database"}, "values": {"host_band_gap_eV": 2.89, "stable_charges": [1, -1], "transition_levels": [{"charges": "+1/-1", "above_valence_band_eV": 1.56, "below_conduction_band_eV": 1.33}]}, "ground_state": {"method": "r²SCAN", "program": "our DFT code", "energy_above_hull_meV_per_atom": 0, "magnetic_order": "none"}, "notes_on_the_results": {"notes": ["VASP then ran HSE06 on three of the defect's structures and on the perfect cell, with the atoms held. Those are the states that were stable in r²SCAN or might become so, and the hybrid hasn't tested any other charge. The valence-band top is the perfect cell's highest level, moved by r²SCAN's step from its k-point to the true top, and the gap of 2.9 eV is HSE06's by our DFT code.", "As the Fermi level rises through the gap, the defect's charge goes from +1 to −1. (+1/−1) lies 1.56 eV above the valence-band top and 1.33 eV below the conduction-band bottom. It takes more than one electron at once (negative U), and there the charge 0 lies 0.64 eV higher.", "Counting from the valence-band top, the study from r²SCAN's energies, in the same gap, has (+1/−1) at 1.51 eV.", "At a charge of +1, it has 1 O at 0.98 Å. At a charge of −1, it has 1 Cu at 1.60 Å and 2 La at 2.36 Å.", "Much of the conduction-band bottom lies on La, whose 4f levels r²SCAN misplaces, so the defect's levels are less sure than usual.", "HSE06 often makes so wide a gap too narrow, by a few tenths of an eV or, in the widest, by over 2 eV, so levels may lie further from one edge or both than is given, and one just inside the true gap may be missed."]}, "run_times": {"this_property": ["Our DFT code, r²SCAN single point (8 atoms, 64 k-points): 6 s on 4 vCPUs (AMD EPYC).", "Our DFT code, HSE06 single point (8 atoms, 64 k-points): 16 s on 16 vCPUs (AMD EPYC).", "Our DFT code, r²SCAN single point with band energies (8 atoms, 128 k-points, bands at 4 k-points): 6 s on 4 vCPUs (AMD EPYC).", "Our DFT code, r²SCAN DFPT Γ-point phonons, permittivity and Born charges with their ground state (8 atoms, 100 k-points, further k-points of its own for the field's response): 33 s on 16 vCPUs (AMD EPYC).", "pydefect, finite-size charge corrections, 14 runs: 2 to 3 s each on 4 vCPUs, summing to 36 s.", "Its runs, timed or not, include those on the perfect crystal, and the semilocal search for the defect's structures."]}}